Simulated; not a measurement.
{"formula": "Ag7ScF12", "space_group": "R-3", "property": "relaxed structure and formation energy", "method": {"name": "r²SCAN", "program": "dft", "known_error": "On oxides and halides in our tests, it missed measured formation enthalpies by 0.07 eV per atom and volumes by 1% on average. Its competing phases and elements may have used any of our builds. Put on one zero, their energies agreed within 0.13 meV per atom in nine of ten, but about one magnetic run in fifty ended in another state."}, "notes": ["The hull is built from a list of measured and predicted phases of these elements, in the same method. Most of those were relaxed by a learned potential and then loosely by DFT, which in a few left the potential's cell as it was.", "In our tests the cohesive energies of 22 transition metals missed by 0.4 eV per atom on average, and a compound carries its elements' errors in proportion.", "The states at the Fermi level are averaged over about 0.1 eV.", "A label such as Ag1 counts that element's sites, in the structure's order.", "The formation energy is relative to fcc Ag, hcp Sc (ferromagnetic in r²SCAN, unlike the real metal; the moments lower that metal by about 40 meV per Sc atom) and F₂ molecules.", "Our list of phases has no other structure of this formula, so none was compared.", "Without a U, r²SCAN can turn an insulating oxide or halide with moments into a metal.", "r²SCAN can give a metal moments that are too large, or that the real one lacks, and can choose the wrong order."], "caution": "Some of these results are doubtful; see the notes after them.", "values": {"formation_energy_eV_per_atom": -1.812, "energy_above_hull_meV_per_atom": 28, "cohesive_energy_eV_per_atom": 3.54, "band_gap_eV": 0.0, "states_at_fermi_level_per_eV_per_atom": 0.25, "unenhanced_sommerfeld_coefficient_mJ_per_K2_per_mol_of_atoms": 0.59, "density_g_per_cm3": 5.78, "volume_Å3_per_atom": 14.76, "magnetic_order": "ferromagnetic", "kind_of_order_is_decided_in_this_method": false, "net_moment_μB_per_formula_unit": 2.0, "dimensions_of_bonding": 3, "is_polar": false, "nearest_neighbours_Å": {"Sc–F": 2.02, "Ag–F": 2.23}, "neighbours": {"Ag1": "6 F at 2.31 Å and 6 Ag at 3.05 Å [AgF₆ octahedron, angles 79 to 101°]", "Ag2": "7 F at 2.23 to 2.70 Å and 1 Ag at 3.05 Å", "Sc": "6 F at 2.02 Å [ScF₆ octahedron, angles 86 to 94°]", "F1": "1 Sc at 2.02 Å and 3 Ag (1 at 2.38, 1 at 2.43 and 1 at 2.67 Å)", "F2": "5 Ag at 2.23 to 2.70 Å"}, "shortest_distances_of_other_pairs_Å": {"Ag–Sc": 3.61}, "lowest_mixture_of_other_formulas": [{"formula": "Ag3F4", "space_group": "I-42d", "share_of_atoms": 0.525, "formation_energy_eV_per_atom": -1.241, "structure_is_by_analogy": true}, {"formula": "Ag2ScF5", "space_group": "Pnma", "share_of_atoms": 0.4, "formation_energy_eV_per_atom": -2.72, "structure_is_by_analogy": true}, {"formula": "AgF2", "space_group": "Pbca", "share_of_atoms": 0.075, "formation_energy_eV_per_atom": -1.328, "structure_is_from": "the Materials Project"}], "energy_above_that_mixture_meV_per_atom": 28}, "structure": {"cell": {"a": 10.234, "c": 9.767}, "sites": [["Ag", "3a", 0, 0, 0], ["Ag", "18f", 0.0595, 0.4361, 0.8291], ["Sc", "3b", 0, 0, 0.5], ["F", "18f", 0.0348, 0.1811, 0.388], ["F", "18f", 0.1412, 0.6837, 0.774]], "relaxed_in": "r²SCAN", "before_relaxation": {"source": "a calculated one from the Alexandria database", "space_group": "R-3", "cell": {"a": 12.858, "c": 6.749}, "sites": [["Ag", "3a", 0, 0, 0], ["Ag", "18f", 0.0016, 0.4342, 0.823], ["Sc", "3b", 0, 0, 0.5], ["F", "18f", 0.0009, 0.1267, 0.3156], ["F", "18f", 0.0337, 0.6126, 0.7569]]}}, "notes_on_the_results": {"notes": ["DFT reaches this structure both by itself and after a learned potential has taken the relaxation's first steps. No distortion of lower symmetry was looked for, except any that an order of spins or orbitals brings, so the crystal may be unstable against one.", "The crystal's relaxation moved far from the starting structure.", "Through its 6 F, Ag1 shares faces with 6 Ag, and corners with 6 Ag (Ag–F–Ag 168°). Through its 7 F, Ag2 shares a face with 1 Ag, edges with 8 Ag and 1 Sc, and corners with 3 Ag and 1 Sc. Through its 6 F, Sc shares edges with 6 Ag, and corners with 6 Ag.", "The magnetic order is undecided, since the lowest states are too close to rank with confidence.", "The Ag ions lie on a symmetry axis and, by a rough count from the net moment, may have their d level partly filled, and no run started from a Jahn–Teller distortion that alternates from ion to ion. So r²SCAN could have missed a gap that needs such a distortion, or an order of the orbitals or charges.", "Any gap is under 0.05 eV. Its Fermi level lies about 0.3 eV below a gap of about 1.5 eV, with 2 holes between them for every 20 atoms."]}, "run_times": {"relaxation_and_ground_state": ["The learned potential PET-MAD, first guess at the structure, which DFT may not use (20 atoms): 15 s on 4 vCPUs (AMD EPYC).", "r²SCAN single point, 3 runs (20 atoms): from 15 s (112 k-points, light settings) to 17 s (32 k-points, spin-polarised) on 4 vCPUs (AMD EPYC), summing to 48 s.", "r²SCAN single point, 27 runs (spin-polarised): from 8 s (20 atoms, 112 k-points, light settings) to 56 s (40 atoms, 64 k-points, light settings) on 16 vCPUs (AMD EPYC), summing to 9.5 min.", "r²SCAN relaxation, 4 runs (spin-polarised): from 18 s (20 atoms, 54 k-points, 8 steps) to 16 min (40 atoms, 160 k-points, 41 steps) on 16 vCPUs (AMD EPYC), summing to 17 min.", "r²SCAN single point with band energies, 2 runs (20 atoms, 320 k-points, spin-polarised): 31 s (bands at 60 k-points) and 40 s (bands at 138 k-points) on 16 vCPUs (AMD EPYC).", "Together these used 7.5 vCPU-hours."]}}